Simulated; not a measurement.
{"formula": "Y3Ru3Zn", "space_group": "Cmcm", "property": "Bader charges", "method": {"name": "r²SCAN, with Bader's analysis of the density", "program": "our DFT code", "known_error": "In our tests on over 100 crystals, our DFT code's and VASP's mean charges of an element differed by 0.01 e in the median, and by about 0.3 e at most, in perchlorates, where our DFT code's match a calculation with all the electrons."}, "notes": ["Sites are numbered by element in the order of the structure's list, and are given only where an element's atoms differ by 0.05 e or more.", "A Bader charge is not an oxidation state: in a salt it's usually smaller, and in an alloy it also counts how the atoms share the space.", "Our own script averages the atoms' charges, and gives any maximum of the density on a bond between two like atoms of a non-metal or metalloid to those atoms.", "Electrons between the atoms, as in an electride, count as an atom's unless the density has a maximum there."], "structure": {"cell": {"a": 4.342, "b": 10.157, "c": 13.102}, "sites": [["Y", "4c", 0, 0.0008, 0.25], ["Y", "8f", 0, 0.2904, 0.1046], ["Ru", "4c", 0, 0.7022, 0.25], ["Ru", "8f", 0, 0.4215, 0.5913], ["Zn", "4a", 0, 0, 0]], "relaxed_in": "r²SCAN", "starting_structure": "a calculated one from the Alexandria database"}, "values": {"mean_charges_e": {"Y": 1.57, "Ru": -1.48, "Zn": -0.28}, "charges_of_unlike_sites_e": {"Ru1": -1.7, "Ru2": -1.37}, "mean_basin_volumes_Å3": {"Y": 16.3, "Ru": 25.9, "Zn": 18.0}}, "ground_state": {"method": "r²SCAN", "program": "our DFT code", "energy_above_hull_meV_per_atom": 15, "magnetic_order": "none"}, "run_times": {"this_property": ["Our DFT code, r²SCAN single point with Bader charges (14 atoms, 324 k-points): 23 s on 16 vCPUs (AMD EPYC)."]}}